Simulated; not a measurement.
{"series": "Crystals in Pm-3n with 8 O, 6 Pd and 2 X in the primitive cell: Hall coefficients", "what_changes": "the element X, and at times its site or the structure's type", "about": "These values are gathered from the members' own records, and the series may have further members that aren't given here. A pair of members is compared in the methods that have both. The methods disagree on it if two put it in opposite orders, each by more than any stated margin, and it's otherwise too close to tell if one is within that margin. Signs are counted likewise. A percentage is null where the mean size is within the margin. Agreement between methods doesn't show that they're right.", "quantities": [{"quantity": "the mean weak-field Hall coefficient at 295 K, for equal mean free paths, in 1e-10 m³/C", "methods_and_checks": ["Plane-wave PAW DFT, on perfect crystals at zero pressure, some of which may really be disordered, or stable only at another pressure or temperature. The main method is r²SCAN. Every method takes the main one's 0 K lattice. The transport is semiclassical, and the scattering isn't calculated: all states are assumed to have equal paths. The mean is a third of the Hall tensor's trace, and is negative for electrons. Our Hall coefficients missed their lab check, which was fixed beforehand for equal paths. In 15 nonmagnetic compounds at room temperature, two of them silicides and none an aluminide, the main method's differed from the measured ones by a median 59%, with one sign wrong, and 5 of 14 elements' signs were wrong too. For equal times the compounds' differed by 57%, with no sign wrong. With the phonons' own scattering they differed by 39%, with no sign wrong, in the 14 that gave a value. Most of the measurements are of films or were read off figures, and three doubtful ones were left out. Other studies of three of our worst misses, which we looked for only afterwards, differ from those used by up to tenfold and lie nearer to ours, so these figures may overstate our errors up to twofold."], "members": [{"member": "NaPd3O4 (Pm-3n)", "note": "In HSE06 the program warned of a possible lower state, with a gap or unpaired spins, though true metals can get that warning too. None was searched for. In r²SCAN its bands' parts of the mean Hall coefficient for equal paths nearly cancel, so unequal scattering could change even its sign.", "r²SCAN": 0.722, "PBEsol": -0.016, "LAK": 1.29, "HSE06": 0.994, "r²SCAN with spin–orbit coupling": 0.692}, {"member": "CaPd3O4 (Pm-3n)", "note": "It has a gap, or nearly one, in HSE06, so it may be no metal. A hybrid's coarse mesh can open a false gap. The mean Hall coefficient's sign depends on the scattering: r²SCAN's for equal paths is the opposite of that for equal times, and so may be wrong. In r²SCAN its bands' parts of the mean Hall coefficient for equal paths nearly cancel, so unequal scattering could change even its sign. In PBEsol and LAK the Hall tensor's terms change sharply with energy, which our row of energies may not resolve, so at 295 K it may be 10% off or more. There's no value in HSE06.", "r²SCAN": -0.386, "PBEsol": -11.2, "LAK": 22.0, "r²SCAN with spin–orbit coupling": -7.27}, {"member": "SrPd3O4 (Pm-3n)", "note": "It has a gap, or nearly one, in HSE06, so it may be no metal. A hybrid's coarse mesh can open a false gap. In r²SCAN its bands' parts of the mean Hall coefficient for equal paths nearly cancel, so unequal scattering could change even its sign. In PBEsol and LAK the Hall tensor's terms change sharply with energy, which our row of energies may not resolve, so at 295 K it may be 10% off or more. There's no value in HSE06.", "r²SCAN": 1.39, "PBEsol": -9.72, "LAK": 23.1, "r²SCAN with spin–orbit coupling": -6.18}, {"member": "CdPd3O4 (Pm-3n)", "note": "It has a gap, or nearly one, in HSE06, so it may be no metal. A hybrid's coarse mesh can open a false gap. The mean Hall coefficient's sign depends on the scattering: r²SCAN's for equal paths is the opposite of that for equal times, and so may be wrong. In r²SCAN its bands' parts of the mean Hall coefficient for equal paths nearly cancel, so unequal scattering could change even its sign. In LAK and r²SCAN with spin–orbit coupling the Hall tensor's terms change sharply with energy, which our row of energies may not resolve, so at 295 K it may be 10% off or more. There's no value in HSE06.", "r²SCAN": -5.63, "PBEsol": -18.0, "LAK": 16.2, "r²SCAN with spin–orbit coupling": -17.6}], "agreement": {"margin": 0.05, "all methods": {"on_each_member's_sign": {"agree": 0, "disagree": 3, "too_close_to_tell": 1}, "on_each_pair's_order": {"agree": 3, "disagree": 3}}, "PBEsol against r²SCAN": {"on_each_member's_sign": {"agree": 2, "disagree": 1, "too_close_to_tell": 1}, "on_each_pair's_order": {"agree": 5, "disagree": 1}, "mean_difference": -8.76, "mean_absolute_difference_as_percent_of_the_mean_size": 431.0, "mean_absolute_difference_in_changes_between_members_as_percent_of_their_mean_size": 158.8}, "LAK against r²SCAN": {"on_each_member's_sign": {"agree": 2, "disagree": 2}, "on_each_pair's_order": {"agree": 4, "disagree": 2}, "mean_difference": 16.6, "mean_absolute_difference_as_percent_of_the_mean_size": 818.1, "mean_absolute_difference_in_changes_between_members_as_percent_of_their_mean_size": 295.8}, "r²SCAN with spin–orbit coupling against r²SCAN": {"on_each_member's_sign": {"agree": 3, "disagree": 1}, "on_each_pair's_order": {"agree": 5, "disagree": 1}, "mean_difference": -6.61, "mean_absolute_difference_as_percent_of_the_mean_size": 325.5, "mean_absolute_difference_in_changes_between_members_as_percent_of_their_mean_size": 164.7}}}, {"quantity": "the mean weak-field Hall coefficient at 295 K, for equal relaxation times, in 1e-10 m³/C", "methods_and_checks": ["Plane-wave PAW DFT, on perfect crystals at zero pressure, some of which may really be disordered, or stable only at another pressure or temperature. The main method is r²SCAN. Every method takes the main one's 0 K lattice. The transport is semiclassical, and the scattering isn't calculated: all states are assumed to have equal times. The mean is a third of the Hall tensor's trace, and is negative for electrons. Our Hall coefficients missed their lab check, which was fixed beforehand for equal paths. In 15 nonmagnetic compounds at room temperature, two of them silicides and none an aluminide, the main method's differed from the measured ones by a median 59%, with one sign wrong, and 5 of 14 elements' signs were wrong too. For equal times the compounds' differed by 57%, with no sign wrong. With the phonons' own scattering they differed by 39%, with no sign wrong, in the 14 that gave a value. Most of the measurements are of films or were read off figures, and three doubtful ones were left out. Other studies of three of our worst misses, which we looked for only afterwards, differ from those used by up to tenfold and lie nearer to ours, so these figures may overstate our errors up to twofold."], "members": [{"member": "NaPd3O4 (Pm-3n)", "note": "In HSE06 the program warned of a possible lower state, with a gap or unpaired spins, though true metals can get that warning too. None was searched for. In r²SCAN its bands' parts of the mean Hall coefficient for equal paths nearly cancel, so unequal scattering could change even its sign.", "r²SCAN": 2.09, "PBEsol": 1.58, "LAK": 2.82, "HSE06": 2.77, "r²SCAN with spin–orbit coupling": 1.91}, {"member": "CaPd3O4 (Pm-3n)", "note": "It has a gap, or nearly one, in HSE06, so it may be no metal. A hybrid's coarse mesh can open a false gap. The mean Hall coefficient's sign depends on the scattering: r²SCAN's for equal paths is the opposite of that for equal times, and so may be wrong. In r²SCAN its bands' parts of the mean Hall coefficient for equal paths nearly cancel, so unequal scattering could change even its sign. In PBEsol and LAK the Hall tensor's terms change sharply with energy, which our row of energies may not resolve, so at 295 K it may be 10% off or more. There's no value in HSE06.", "r²SCAN": 31.1, "PBEsol": 23.4, "LAK": 39.5, "r²SCAN with spin–orbit coupling": -5.42}, {"member": "SrPd3O4 (Pm-3n)", "note": "It has a gap, or nearly one, in HSE06, so it may be no metal. A hybrid's coarse mesh can open a false gap. In r²SCAN its bands' parts of the mean Hall coefficient for equal paths nearly cancel, so unequal scattering could change even its sign. In PBEsol and LAK the Hall tensor's terms change sharply with energy, which our row of energies may not resolve, so at 295 K it may be 10% off or more. There's no value in HSE06.", "r²SCAN": 28.0, "PBEsol": 20.4, "LAK": 35.1, "r²SCAN with spin–orbit coupling": -9.19}, {"member": "CdPd3O4 (Pm-3n)", "note": "It has a gap, or nearly one, in HSE06, so it may be no metal. A hybrid's coarse mesh can open a false gap. The mean Hall coefficient's sign depends on the scattering: r²SCAN's for equal paths is the opposite of that for equal times, and so may be wrong. In r²SCAN its bands' parts of the mean Hall coefficient for equal paths nearly cancel, so unequal scattering could change even its sign. In LAK and r²SCAN with spin–orbit coupling the Hall tensor's terms change sharply with energy, which our row of energies may not resolve, so at 295 K it may be 10% off or more. There's no value in HSE06.", "r²SCAN": 15.1, "PBEsol": 1.36, "LAK": 23.8, "r²SCAN with spin–orbit coupling": -23.4}], "agreement": {"margin": 0.05, "all methods": {"on_each_member's_sign": {"agree": 1, "disagree": 3}, "on_each_pair's_order": {"agree": 3, "disagree": 3}}, "PBEsol against r²SCAN": {"on_each_member's_sign": {"agree": 4, "disagree": 0}, "on_each_pair's_order": {"agree": 5, "disagree": 1}, "mean_difference": -7.39, "mean_absolute_difference_as_percent_of_the_mean_size": 38.7, "mean_absolute_difference_in_changes_between_members_as_percent_of_their_mean_size": 39.8}, "LAK against r²SCAN": {"on_each_member's_sign": {"agree": 4, "disagree": 0}, "on_each_pair's_order": {"agree": 6, "disagree": 0}, "mean_difference": 6.23, "mean_absolute_difference_as_percent_of_the_mean_size": 32.7, "mean_absolute_difference_in_changes_between_members_as_percent_of_their_mean_size": 25.2}, "r²SCAN with spin–orbit coupling against r²SCAN": {"on_each_member's_sign": {"agree": 1, "disagree": 3}, "on_each_pair's_order": {"agree": 3, "disagree": 3}, "mean_difference": -28.1, "mean_absolute_difference_as_percent_of_the_mean_size": 147.3, "mean_absolute_difference_in_changes_between_members_as_percent_of_their_mean_size": 115.7}}}, {"quantity": "the transverse magnetoresistance at 295 K, in 10 T and for a path of 10 nm, in %", "methods_and_checks": ["Plane-wave PAW DFT, on perfect crystals at zero pressure, some of which may really be disordered, or stable only at another pressure or temperature. The main method is r²SCAN. Every method takes the main one's 0 K lattice. The transport is semiclassical, and the scattering isn't calculated: all states are assumed to have equal paths. It's a mean over three axes at right angles, and has no lab check."], "members": [{"member": "NaPd3O4 (Pm-3n)", "note": "In HSE06 the program warned of a possible lower state, with a gap or unpaired spins, though true metals can get that warning too. None was searched for.", "r²SCAN": 1.2, "PBEsol": 1.4, "LAK": 1.1, "HSE06": 0.97, "r²SCAN with spin–orbit coupling": 0.9}, {"member": "CaPd3O4 (Pm-3n)", "note": "It has a gap, or nearly one, in HSE06, so it may be no metal. A hybrid's coarse mesh can open a false gap. There's no value in HSE06.", "r²SCAN": 4.2, "PBEsol": 3.7, "LAK": 4.6, "r²SCAN with spin–orbit coupling": 4.5}, {"member": "SrPd3O4 (Pm-3n)", "note": "It has a gap, or nearly one, in HSE06, so it may be no metal. A hybrid's coarse mesh can open a false gap. There's no value in HSE06.", "r²SCAN": 4.1, "PBEsol": 3.6, "LAK": 4.4, "r²SCAN with spin–orbit coupling": 4.3}, {"member": "CdPd3O4 (Pm-3n)", "note": "It has a gap, or nearly one, in HSE06, so it may be no metal. A hybrid's coarse mesh can open a false gap. There's no value in HSE06.", "r²SCAN": 4.1, "PBEsol": 4.1, "LAK": 4.5, "r²SCAN with spin–orbit coupling": 4.3}], "agreement": {"margin": 0.01, "all methods": {"on_each_member's_sign": {"agree": 4, "disagree": 0}, "on_each_pair's_order": {"agree": 4, "disagree": 1, "too_close_to_tell": 1}}, "PBEsol against r²SCAN": {"on_each_member's_sign": {"agree": 4, "disagree": 0}, "on_each_pair's_order": {"agree": 4, "disagree": 1, "too_close_to_tell": 1}, "mean_difference": -0.2, "mean_absolute_difference_as_percent_of_the_mean_size": 8.8, "mean_absolute_difference_in_changes_between_members_as_percent_of_their_mean_size": 28.9}, "LAK against r²SCAN": {"on_each_member's_sign": {"agree": 4, "disagree": 0}, "on_each_pair's_order": {"agree": 5, "disagree": 0, "too_close_to_tell": 1}, "mean_difference": 0.25, "mean_absolute_difference_as_percent_of_the_mean_size": 8.8, "mean_absolute_difference_in_changes_between_members_as_percent_of_their_mean_size": 17.8}, "r²SCAN with spin–orbit coupling against r²SCAN": {"on_each_member's_sign": {"agree": 4, "disagree": 0}, "on_each_pair's_order": {"agree": 5, "disagree": 0, "too_close_to_tell": 1}, "mean_difference": 0.1, "mean_absolute_difference_as_percent_of_the_mean_size": 7.4, "mean_absolute_difference_in_changes_between_members_as_percent_of_their_mean_size": 20.0}}}]}